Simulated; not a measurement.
{"material": "Li3Au", "space_group": "Fm-3m (225)", "method": "Plane-wave PAW DFT in our DFT code, on a perfect, fully ordered crystal, which may really be disordered, or stable only at another pressure or temperature. The main method, r²SCAN, relaxed it at 0 K within its space group, and searched its primitive cell for a lower electronic or magnetic state. Its Fermi surface is in r²SCAN, PBEsol, LAK (the meta-GGA of Lebeda, Aschebrock and Kümmel), HSE06 and r²SCAN with spin–orbit coupling, all from that structure and any moments, with no further search. Spin–orbit coupling is left out unless it's named. The interpolated bands were cut into sheets at a row of energies, for a thermal mean at 295 K, and Chambers's formula was summed over the electrons' semiclassical orbits on them, without magnetic breakdown. Except in any section on phonons, the scattering isn't calculated. Every state is assumed to have either the same mean free path λ or the same relaxation time, whose size then cancels from the weak-field Hall coefficient.", "definitions": "The Hall tensor R is that of E = (R B) × J, and is negative for electrons. Its mean is a third of its trace. The Hall density is 1/|eR|, from that mean, and counts the carriers only for a single round pocket. ρλ is the resistivity times an equal path, and its mean is that of the mean conductivity. The Hall mobility is the size of the mean R over the mean resistivity, so in an anisotropic metal it mixes directions. It's left out where the anisotropy is extreme, or puts it above the mobility for every choice of axes. The ballistic conductance is per area of the named plane. x lies along a, y in the plane of a and b, and z at right angles to both.", "tests": "Our tests, as shares of a Hall tensor's largest component (or of 0.5e-10 m³/C, if that is more), for assumed scattering: in the main method, finer meshes and sheets moved about 4,000 metals' tensors at 0 K by a median 0.3%, about one in 100 by over 10%, and the worst by 56%. Our own sum over the triangles stands in for the orbits where the usual sheets failed, where ρλ differs over tenfold between directions, or where the tensors at 0 and 295 K lie very far apart. In PBEsol, VASP with BoltzTraP2 repeated 131 cells of up to 8 atoms within a median 2.5% for equal paths and 5% for equal times, though a tenth were over about 20% off, and the worst 73%. The finer settings moved the mean transverse magnetoresistance at 100 T nm by a median 0.3% of itself and up to 20%, where it's over 0.001%. HSE06's k-mesh is twice as coarse as the others', and neither it nor the phonons' meshes were tested.", "lab_check": "Our Hall coefficients missed their lab check, which was fixed beforehand for equal paths. In 15 nonmagnetic compounds at room temperature, two of them silicides and none an aluminide, the main method's differed from the measured ones by a median 59%, with one sign wrong, and 5 of 14 elements' signs were wrong too. For equal times the compounds' differed by 57%, with no sign wrong. With the phonons' own scattering they differed by 39%, with no sign wrong, in the 14 that gave a value. Most of the measurements are of films or were read off figures, and three doubtful ones were left out. Other studies of three of our worst misses, which we looked for only afterwards, differ from those used by up to tenfold and lie nearer to ours, so these figures may overstate our errors up to twofold.", "series": ["Crystals in Fm-3m with 1+2 Li and 1 X in the primitive cell: Hall coefficients"], "doubts": ["Some of these results are doubtful; see the notes after them."], "with_the_phonons'_scattering": {"method": "The linearised Boltzmann equation was solved at 295 K, at each functional's own 0 K lattice and without spin–orbit coupling, with harmonic phonons and their couplings from density-functional perturbation theory. It leaves out thermal expansion, anharmonicity, defects and all other scattering. The mean free path is ρλ over the resistivity, averaged over three axes.", "doubts": ["Some of these results are doubtful; see the notes after them."], "by_method": {"PBEsol": {"Hall_coefficient_1e-10_m3_C": 1.9, "resistivity_uohm_cm": 22.7, "mean_free_path_nm": 5.34, "Hall_mobility_cm2_V_s": 8.4, "cell_lengths_A": [6.218, 6.218, 6.218]}}, "no_result": {"r²SCAN": "Its harmonic phonons have imaginary modes, of up to 1.3i meV, beside which the scattering has no converged value.", "RPBE": "Its harmonic phonons have imaginary modes, of up to 2i meV, beside which the scattering has no converged value."}, "the_resistivity's_lab_check": "This method missed its lab check. At room temperature the main method differed from the measured phonon-limited resistivities of 10 compounds by a factor of 1.6 on average (7 too low). Studies of one compound can differ by 70%. It differed from 16 less certain values, most of which include defects' resistance, by a factor of 1.9 on average (15 too low).", "notes_on_the_results": {"doubts": ["In PBEsol the program warned that its phonons hadn't converged with their meshes."]}}, "Hall_coefficient_at_295_K_for_assumed_scattering_1e-10_m3_C": {"r²SCAN": {"equal_mean_free_paths": -0.141, "equal_relaxation_times": 0.783}, "PBEsol": {"equal_mean_free_paths": -0.276, "equal_relaxation_times": 0.811}, "LAK": {"equal_mean_free_paths": -0.121, "equal_relaxation_times": 0.801}, "HSE06": {"equal_mean_free_paths": -0.752, "equal_relaxation_times": 0.59}, "r²SCAN with spin–orbit coupling": {"equal_mean_free_paths": 0.426, "equal_relaxation_times": 0.811}}, "its_mean_for_equal_paths": {"sign": "The methods disagree on its sign.", "range_across_methods_1e-10_m3_C": 1.18, "as_percent_of_their_mean_size": 340.0, "equal_times_give_the_opposite_sign_in": ["r²SCAN", "PBEsol", "LAK", "HSE06"]}, "from_that_mean": {"r²SCAN with spin–orbit coupling": {"sign": "as of holes", "Hall_density_1e22_per_cm3": 14.7, "Hall_density_per_atom": 2.24, "Hall_mobility_for_each_nm_of_path_cm2_V_s": 0.328}}, "by_band_in_r²SCAN_for_equal_paths": {"about": "The bands near the Fermi level, upwards in energy, but for those with next to no part. Two that a screw axis sticks together on a face of the zone count as one.", "bands": [{"percent_of_the_conductivity": 39.3, "part_of_the_mean_Hall_coefficient_1e-10_m3_C": 1.24}, {"percent_of_the_conductivity": 59.7, "part_of_the_mean_Hall_coefficient_1e-10_m3_C": -1.1}, {"percent_of_the_conductivity": 1.0, "part_of_the_mean_Hall_coefficient_1e-10_m3_C": -0.281}]}, "magnetoresistance": {"about": "The rise of the resistivity in a field, in % and to no finer than 0.001, for equal paths. It depends only on the field times the path. A mean is over fields and currents along x, y and z. These values have no lab check.", "transverse_mean": {"r²SCAN": {"100 T nm": 0.64, "1000 T nm": 21.0}, "PBEsol": {"100 T nm": 0.72, "1000 T nm": 20.0}, "LAK": {"100 T nm": 0.65, "1000 T nm": 20.0}, "HSE06": {"100 T nm": 0.85, "1000 T nm": 23.0}, "r²SCAN with spin–orbit coupling": {"100 T nm": 0.37, "1000 T nm": 16.0}}, "longitudinal_mean": {"r²SCAN": {"100 T nm": 0.19, "1000 T nm": 9.8}, "PBEsol": {"100 T nm": 0.19, "1000 T nm": 9.1}, "LAK": {"100 T nm": 0.19, "1000 T nm": 9.7}, "HSE06": {"100 T nm": 0.2, "1000 T nm": 10.0}, "r²SCAN with spin–orbit coupling": {"100 T nm": 0.16, "1000 T nm": 8.1}}}, "Fermi_surface": {"r²SCAN": {"rho_lambda_1e-16_ohm_m2": 12.4, "mean_speed_1e5_m_s": 9.37, "ballistic_conductance_1e15_S_m2": {"(001)": 0.631, "(110)": 0.572, "(111)": 0.61}}, "PBEsol": {"rho_lambda_1e-16_ohm_m2": 12.3, "mean_speed_1e5_m_s": 8.71, "ballistic_conductance_1e15_S_m2": {"(001)": 0.635, "(110)": 0.578, "(111)": 0.617}}, "LAK": {"rho_lambda_1e-16_ohm_m2": 12.4, "mean_speed_1e5_m_s": 9.53, "ballistic_conductance_1e15_S_m2": {"(001)": 0.63, "(110)": 0.571, "(111)": 0.609}}, "HSE06": {"rho_lambda_1e-16_ohm_m2": 12.0, "mean_speed_1e5_m_s": 10.2, "ballistic_conductance_1e15_S_m2": {"(001)": 0.65, "(110)": 0.59, "(111)": 0.63}}, "r²SCAN with spin–orbit coupling": {"rho_lambda_1e-16_ohm_m2": 13.0, "mean_speed_1e5_m_s": 8.93, "ballistic_conductance_1e15_S_m2": {"(001)": 0.595, "(110)": 0.548, "(111)": 0.587}}}, "at_0_K": {"Hall_coefficient_1e-10_m3_C": {"r²SCAN": {"equal_mean_free_paths": 0.124, "equal_relaxation_times": 0.805}}, "largest_change_of_a_component_with_finer_meshes_and_sheets_in_r²SCAN": {"equal_mean_free_paths": {"1e-10_m3_C": 0.001, "percent_of_the_largest_component": 0.6}, "equal_relaxation_times": {"1e-10_m3_C": 0.001, "percent_of_the_largest_component": 0.1}}}, "copper_calculated_likewise": {"Hall_coefficient_at_295_K_1e-10_m3_C": {"with_the_phonons'_scattering": {"r²SCAN": -0.399, "PBEsol": -0.389, "RPBE": -0.477}, "equal_mean_free_paths": {"r²SCAN": -0.357, "PBEsol": -0.358, "LAK": -0.35, "HSE06": -0.375}, "equal_relaxation_times": {"r²SCAN": -0.452, "PBEsol": -0.453, "LAK": -0.444, "HSE06": -0.472}}, "transverse_magnetoresistance_at_100_T_nm_percent": {"r²SCAN": 0.027, "PBEsol": 0.027, "LAK": 0.027, "HSE06": 0.028}}, "structure_in_r²SCAN": {"conventional_cell": {"lengths_A": [6.257, 6.257, 6.257], "angles_deg": [90.0, 90.0, 90.0]}, "primitive_vectors_A": [[0.0, 3.1285, 3.1285], [3.1285, 0.0, 3.1285], [3.1285, 3.1285, 0.0]], "fractional_sites": [["Li", 0.0, 0.0, 0.0], ["Li", 0.25, 0.25, 0.25], ["Li", 0.75, 0.75, 0.75], ["Au", 0.5, 0.5, 0.5]]}, "notes_on_the_results": {"doubts": ["Its lattice has imaginary harmonic phonons at 295 K in r²SCAN and RPBE, of up to 2i meV. Whether the real crystal keeps this structure wasn't calculated.", "The mean Hall coefficient's sign depends on the scattering: r²SCAN's for equal paths is the opposite of that for equal times and the phonons' own scattering in PBEsol, and so may be wrong.", "In r²SCAN its bands' parts of the mean Hall coefficient for equal paths nearly cancel, so unequal scattering could change even its sign."]}, "run_times": ["r²SCAN relaxation of the crystal, with a search for lower electronic states, in our DFT code (4 atoms): 12 s on 32 vCPUs (AMD EPYC).", "r²SCAN Fermi sheets at 295 K, with their orbits in a magnetic field, in our DFT code (4 atoms): 114 s on 16 vCPUs (AMD EPYC 9755).", "r²SCAN Fermi sheets at 0 K, with their orbits in a magnetic field, in our DFT code, 2 runs (4 atoms): 11 to 22 s each on 16 vCPUs (AMD EPYC 9755, Intel Xeon).", "PBEsol Fermi sheets at 295 K, with their orbits in a magnetic field, in our DFT code (4 atoms): 58 s on 16 vCPUs (Intel Xeon).", "LAK Fermi sheets at 295 K, with their orbits in a magnetic field, in our DFT code (4 atoms): 58 s on 16 vCPUs (AMD EPYC).", "HSE06 Fermi sheets at 295 K, with their orbits in a magnetic field, in our DFT code (4 atoms): 72 s on 16 vCPUs (Intel Xeon).", "r²SCAN with spin–orbit coupling Fermi sheets at 295 K, with their orbits in a magnetic field, in our DFT code (4 atoms): 70 s on 16 vCPUs (Intel Xeon).", "r²SCAN phonons and their Hall coefficient, in our DFT code (4 atoms): 247 s on 32 vCPUs (Intel Xeon).", "PBEsol relaxation of the crystal, with a search for lower electronic states, in our DFT code (4 atoms): 12 s on 32 vCPUs (AMD EPYC 9755).", "PBEsol phonons and their Hall coefficient, in our DFT code (4 atoms): 300 s on 32 vCPUs (AMD EPYC 9755).", "RPBE relaxation of the crystal, with a search for lower electronic states, in our DFT code (4 atoms): 17 s on 32 vCPUs (AMD EPYC 9755).", "RPBE phonons and their Hall coefficient, in our DFT code (4 atoms): 797 s on 32 vCPUs (Intel Xeon)."]}